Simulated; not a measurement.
{"formula": "Hf4AuAl3", "space_group": "Pmm2", "property": "electric field gradients and quadrupole couplings", "method": {"name": "r²SCAN", "program": "dft", "known_error": "These runs use's own PAW data, which differ from the ground state's."}, "notes": ["The gradients are for atoms at rest. Vzz is the tensor's principal value of largest size. A coupling is the size of eQVzz/h, for the isotope's tabulated quadrupole moment Q (Stone, IAEA, INDC(NDS)-0833, 2021). A site's number counts its element's sites in the structure's order.", "Spin–orbit coupling is left out, which can move the gradients at and beside Hf and Au. In our tests it moved some heavy elements' by next to nothing, and Bi's in Bi₂Se₃ by over half."], "values": {"sites": {"Hf1": {"Vzz_1e21_V_per_m2": -19.3, "asymmetry": 0.58, "isotope": "177Hf", "quadrupole_coupling_size_MHz": 1572, "highest_NQR_line_MHz": 325}, "Hf2": {"Vzz_1e21_V_per_m2": -19.7, "asymmetry": 0.4, "isotope": "177Hf", "quadrupole_coupling_size_MHz": 1603, "highest_NQR_line_MHz": 338}, "Hf3": {"Vzz_1e21_V_per_m2": -19.7, "asymmetry": 0.37, "isotope": "177Hf", "quadrupole_coupling_size_MHz": 1601, "highest_NQR_line_MHz": 338}, "Hf4": {"Vzz_1e21_V_per_m2": -14.7, "asymmetry": 0.39, "isotope": "177Hf", "quadrupole_coupling_size_MHz": 1199, "highest_NQR_line_MHz": 253}, "Au": {"Vzz_1e21_V_per_m2": 38.4, "asymmetry": 0.0, "Vzz_axis": "along a", "isotope": "197Au", "quadrupole_coupling_size_MHz": 507, "highest_NQR_line_MHz": 254}, "Al1": {"Vzz_1e21_V_per_m2": 2.58, "asymmetry": 0.05, "isotope": "27Al", "quadrupole_coupling_size_MHz": 9.14, "highest_NQR_line_MHz": 2.74}, "Al2": {"Vzz_1e21_V_per_m2": 2.25, "asymmetry": 0.24, "isotope": "27Al", "quadrupole_coupling_size_MHz": 7.96, "highest_NQR_line_MHz": 2.36}, "Al3": {"Vzz_1e21_V_per_m2": 2.32, "asymmetry": 0.1, "isotope": "27Al", "quadrupole_coupling_size_MHz": 8.23, "highest_NQR_line_MHz": 2.46}}}, "structure": {"cell": {"a": 3.289, "b": 4.237, "c": 10.922}, "sites": [["Hf", "1a", 0, 0, 0], ["Hf", "1b", 0, 0.5, 0.3233], ["Hf", "1c", 0.5, 0, 0.4921], ["Hf", "1d", 0.5, 0.5, 0.8284], ["Au", "1a", 0, 0, 0.7308], ["Al", "1b", 0, 0.5, 0.5898], ["Al", "1c", 0.5, 0, 0.231], ["Al", "1d", 0.5, 0.5, 0.0897]], "relaxed_in": "r²SCAN", "starting_structure": "a calculated one from the Alexandria database"}, "ground_state": {"method": "r²SCAN", "program": "dft", "energy_above_hull_meV_per_atom": 45, "magnetic_order": "none"}, "notes_on_the_results": {"notes": ["By Löwdin's projections in the DFT code, Au's d orbitals hold 9.47 electrons, and dxy + dx²−y² − (dxz + dyz)/2 − dz² is −0.06, with z along the axis of Vzz. These counts move charge from anions to cations, so they compare only between sites with like neighbours, and to about 0.03 electron. A positive imbalance makes Vzz more positive, but uneven p orbitals, which aren't counted, often outweigh it.", "The gradient at Au is less sure than the known error says. Those of linear gold(I) were 11 to 38% too small, and those of square-planar gold(III) up to 1.9 mm/s off, most of all where the measured one is near zero.", "At Hf1, Hf2, Hf3, Hf4, Al1, Al2 and Al3, a coarser mesh of k-points may change the gradient by up to a quarter, or by 0.04 × 10²¹ V/m² where it is small."]}, "run_times": {"this_property": ["r²SCAN single point with electric field gradients (8 atoms, 2,520 k-points): 5.0 min on 4 vCPUs (Intel Xeon).", "r²SCAN single point with electric field gradients on a coarser k-mesh as a check (8 atoms, 1,232 k-points): 56 s on 4 vCPUs (Intel Xeon).", "r²SCAN single point (8 atoms, 594 k-points): 65 s on 4 vCPUs (AMD EPYC).", "Together these used 28 vCPU-minutes."]}}